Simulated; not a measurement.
{"formula": "CaSb2", "space_group": "Pnma", "property": "band gap", "method": {"name": "HSE06, without phonons or spin–orbit coupling, but for the values that name the coupling", "program": "dft", "known_error": "In our tests HSE06 closed several narrow gaps, of up to 0.3 eV, and an optical one of 0.75 eV. A zero can also be false where the real crystal has a lower symmetry."}, "values": {"band_gap_eV": 0.0, "band_gap_with_spin_orbit_eV": 0.0}, "measured": ["Measured on CaSb2 (P21/m): band gap 0 eV (a metal, no gap)."], "structure": {"cell": {"a": 7.484, "b": 4.169, "c": 11.116}, "sites": [["Ca", "4c", 0.1873, 0.25, 0.1181], ["Sb", "4c", 0.1303, 0.25, 0.4173], ["Sb", "4c", 0.145, 0.25, 0.8168]], "relaxed_in": "r²SCAN+rVV10", "starting_structure": "a calculated one from the Alexandria database"}, "ground_state": {"method": "r²SCAN+rVV10", "program": "dft", "energy_above_hull_meV_per_atom": 3, "band_gap_eV": 0.0, "band_gap_with_spin_orbit_eV": 0.0, "magnetic_order": "none"}, "notes_on_the_results": {"notes": ["The valence and conduction bands overlap, by at least 0.39 eV.", "When HSE06 is made self-consistent with spin–orbit coupling, any gap is still under 0.05 eV."]}, "run_times": {"this_property": ["HSE06 single point with band energies (12 atoms, 48 k-points, bands at 9 k-points): 63 s on 16 vCPUs (Intel Xeon).", "HSE06+SOC single point with band energies (12 atoms, 48 k-points, bands at 3 k-points): 3.9 min on 16 vCPUs (AMD EPYC).", "Together these used 78 vCPU-minutes."]}}